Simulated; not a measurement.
{"formula": "NaCaBeCl5", "space_group": "C2/c", "property": "electric field gradients and quadrupole couplings", "method": {"name": "r²SCAN+rVV10", "program": "dft", "known_error": "In our tests on 74 crystals, 83 quadrupole couplings of various elements lay typically 10% from the measured ones, and within 25% four times in five, though small ones can be far off."}, "notes": ["The gradients are for atoms at rest. Vzz is the tensor's principal value of largest size. A coupling is the size of eQVzz/h, for the isotope's tabulated quadrupole moment Q (Stone, IAEA, INDC(NDS)-0833, 2021). A site's number counts its element's sites in the structure's order.", "The remaining notes are on the crystal's structure and ground state.", "The gap of a halide in r²SCAN+rVV10 is typically 25 to 35% too narrow, by our tests."], "caution": "Some of these results are doubtful; see the notes after them.", "structure": {"cell": {"a": 8.467, "b": 10.822, "c": 9.377, "beta": 113.74}, "sites": [["Na", "4e", 0, 0.3566, 0.25], ["Ca", "4a", 0, 0, 0], ["Be", "4e", 0, 0.6807, 0.25], ["Cl", "4e", 0, 0.1094, 0.25], ["Cl", "8f", 0.1343, 0.2131, 0.6594], ["Cl", "8f", 0.1589, 0.432, 0.9242]], "relaxed_in": "r²SCAN+rVV10", "starting_structure": "a calculated one from the Alexandria database"}, "values": {"sites": {"Na": {"Vzz_1e21_V_per_m2": -1.15, "asymmetry": 0.8, "isotope": "23Na", "quadrupole_coupling_size_MHz": 2.88, "highest_NQR_line_MHz": 1.59}, "Ca": {"Vzz_1e21_V_per_m2": -2.42, "asymmetry": 0.53, "isotope": "43Ca", "quadrupole_coupling_size_MHz": 2.39, "highest_NQR_line_MHz": 0.497}, "Be": {"Vzz_1e21_V_per_m2": 0.032, "asymmetry": 0.07, "isotope": "9Be", "quadrupole_coupling_size_MHz": 0.041, "highest_NQR_line_MHz": 0.021}, "Cl1": {"Vzz_1e21_V_per_m2": -3.92, "asymmetry": 0.48, "Vzz_axis": "at 89° to its shortest bond (to Ca)", "isotope": "35Cl", "quadrupole_coupling_size_MHz": 7.74, "highest_NQR_line_MHz": 4.02}, "Cl2": {"Vzz_1e21_V_per_m2": 9.59, "asymmetry": 0.28, "Vzz_axis": "towards a neighbouring Be", "isotope": "35Cl", "quadrupole_coupling_size_MHz": 18.9, "highest_NQR_line_MHz": 9.6}, "Cl3": {"Vzz_1e21_V_per_m2": 8.68, "asymmetry": 0.12, "Vzz_axis": "towards a neighbouring Be", "isotope": "35Cl", "quadrupole_coupling_size_MHz": 17.1, "highest_NQR_line_MHz": 8.59}}}, "ground_state": {"method": "r²SCAN+rVV10", "program": "dft", "energy_above_hull_meV_per_atom": 39, "magnetic_order": "none"}, "notes_on_the_results": {"notes": ["By Löwdin's projections, Cl1's p orbital along the axis of Vzz holds 1.90 electrons, and the two across it 1.85 each on average; Cl2's p orbital along the axis of Vzz holds 1.71 electrons, and the two across it 1.89 each on average; Cl3's p orbital along the axis of Vzz holds 1.71 electrons, and the two across it 1.89 each on average. These counts move charge from anions to cations, so they compare only between sites with like neighbours, and to about 0.03 electron. In our tests an imbalance of under 0.2 electron followed the gradient poorly.", "Where the asymmetry is near 1, Vzz's sign and axis say little."]}, "run_times": {"this_property": ["r²SCAN+rVV10 single point with electric field gradients (16 atoms, 96 k-points): 9 s on 16 vCPUs (Intel Xeon).", "r²SCAN+rVV10 single point (16 atoms, 96 k-points): 9 s on 16 vCPUs (Intel Xeon).", "Together these used 4.8 vCPU-minutes."]}}